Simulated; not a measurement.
{"formula": "C6H10N18O2", "space_group": "P-1", "property": "relaxed structure and formation energy", "method": {"name": "r²SCAN+rVV10", "program": "dft", "known_error": "On molecular and organic crystals with hydrogen in our tests, none with a Hubbard U, it put 14 formation energies 0.1 eV per atom below their measured enthalpies, and made volumes 5% too small, on average. Its competing phases and elements may have used any of our builds. Put on one zero, their energies agreed within 0.13 meV per atom in nine of ten, but about one magnetic run in fifty ended in another state."}, "notes": ["The hull is built from a list of measured and predicted phases of these elements, in the same method. Most of those were relaxed by a learned potential and then loosely by DFT, which in a few left the potential's cell as it was.", "The formation energy leaves out zero-point energy, which matters with so much hydrogen, and in our tests those of compounds rich in N–H bonds lay 0.06 to 0.19 eV per atom below their measured enthalpies.", "The cohesive energy is relative to free atoms, and not to free molecules.", "An organic compound can lie far above the hull and still keep, since its bonds change only over high barriers.", "The groups are judged by their atoms' distances, and leave out bonds to metals.", "A label such as C1 counts that element's sites, in the structure's order.", "The formation energy is relative to graphite, H₂ molecules, O₂ molecules and N₂ molecules.", "Our list of phases has no other structure of this formula, so none was compared.", "In a crystal of molecules, the gap in r²SCAN+rVV10 was typically 35 to 45% narrower than by G₀W₀ in our tests."], "structure": {"cell": {"a": 6.33, "b": 7.935, "c": 8.364, "alpha": 65.94, "beta": 66.36, "gamma": 74.83}, "sites": [["C", "2i", 0.0131, 0.0973, 0.4581], ["C", "2i", 0.0695, 0.6014, 0.6625], ["C", "2i", 0.4243, 0.9618, 0.9827], ["H", "2i", 0.0876, 0.3286, 0.8039], ["H", "2i", 0.263, 0.4485, 0.2995], ["H", "2i", 0.3464, 0.4247, 0.7199], ["H", "2i", 0.3924, 0.8526, 0.6213], ["H", "2i", 0.4786, 0.8187, 0.4189], ["O", "2i", 0.3648, 0.672, 0.2406], ["N", "2i", 0.1505, 0.3549, 0.3363], ["N", "2i", 0.1603, 0.7642, 0.5856], ["N", "2i", 0.1822, 0.4366, 0.7187], ["N", "2i", 0.2034, 0.1674, 0.4115], ["N", "2i", 0.2056, 0.7743, 0.0087], ["N", "2i", 0.2095, 0.9222, 0.8611], ["N", "2i", 0.3387, 0.7957, 0.0884], ["N", "2i", 0.3427, 0.0392, 0.8409], ["N", "2i", 0.3903, 0.7671, 0.5587]], "relaxed_in": "r²SCAN+rVV10", "before_relaxation": {"source": "a measured one from the Crystallography Open Database", "space_group": "P-1", "cell": {"a": 6.374, "b": 7.814, "c": 8.483, "alpha": 66.72, "beta": 69.32, "gamma": 76.36}, "sites": [["C", "2i", 0.0116, 0.0995, 0.4584], ["C", "2i", 0.0743, 0.5989, 0.6607], ["C", "2i", 0.4234, 0.9597, 0.9822], ["H", "2i", 0.112, 0.334, 0.788], ["H", "2i", 0.247, 0.457, 0.294], ["H", "2i", 0.337, 0.424, 0.718], ["H", "2i", 0.399, 0.842, 0.614], ["H", "2i", 0.448, 0.824, 0.433], ["O", "2i", 0.361, 0.6746, 0.2411], ["N", "2i", 0.1417, 0.3617, 0.3366], ["N", "2i", 0.1609, 0.7641, 0.5835], ["N", "2i", 0.1886, 0.4348, 0.7164], ["N", "2i", 0.1982, 0.1715, 0.411], ["N", "2i", 0.1996, 0.7706, 0.01], ["N", "2i", 0.2066, 0.9155, 0.8615], ["N", "2i", 0.3352, 0.797, 0.0872], ["N", "2i", 0.344, 0.0342, 0.8405], ["N", "2i", 0.3901, 0.7695, 0.5541]]}}, "values": {"formation_energy_eV_per_atom": 0.061, "energy_above_hull_meV_per_atom": 364, "cohesive_energy_eV_per_atom": 4.43, "band_gap_eV": 3.06, "gap_is_direct": false, "least_direct_gap_eV": 3.11, "density_g_per_cm3": 1.74, "volume_Å3_per_atom": 9.69, "magnetic_order": "none", "covalent_groups_of_non_metals_per_formula_unit": {"C4H10N10": 1, "C2N8O2": 1}, "dimensions_of_bonding": 0, "is_polar": false, "nearest_neighbours_Å": {"H–N": 1.01, "O–N": 1.29, "C–N": 1.31, "N–N": 1.31}, "neighbours": {"C1 and C3": "2 N at 1.31 to 1.38 Å and 1 C at 1.43 to 1.44 Å", "C2": "3 N (1 at 1.31, 1 at 1.34 and 1 at 1.35 Å)", "H1 and H5": "1 N at 1.01 to 1.03 Å, facing 1 N at 1.99 to 2.00 Å (N–H···N 152 to 168°)", "H2 and H3": "1 N at 1.02 to 1.03 Å, facing 1 O at 1.85 to 1.89 Å (N–H···O 159 to 163°)", "H4": "1 N at 1.02 Å, facing 1 N at 2.09 Å (N–H···N 141°)", "O": "1 N at 1.29 Å", "N1": "1 H at 1.03 Å, 1 C at 1.34 Å and 1 N at 1.37 Å (C–N–N 111°)", "N2": "2 C at 1.35 and 1.38 Å and 1 N at 1.39 Å", "N3": "2 H at 1.01 and 1.02 Å (118° apart) and 1 C at 1.31 Å", "N4 and N8": "1 C at 1.31 to 1.34 Å and 1 N at 1.33 to 1.37 Å (C–N–N 105 to 107°)", "N5 and N6": "2 N at 1.31 to 1.34 Å (107 to 111° apart)", "N7": "1 O at 1.29 Å, 1 N at 1.34 Å and 1 C at 1.36 Å", "N9": "2 H at 1.02 and 1.03 Å (110° apart) and 1 N at 1.39 Å"}, "lowest_mixture_of_other_formulas": [{"formula": "N2", "space_group": "P4_2/mnm", "share_of_atoms": 0.333, "formation_energy_eV_per_atom": -0.047, "structure_is_from": "the Materials Project"}, {"formula": "NH4CH2O2N", "space_group": "Ibam", "share_of_atoms": 0.306, "formation_energy_eV_per_atom": -0.731, "structure_is_from": "the Materials Project"}, {"formula": "C3H6N6", "space_group": "P2_1/c", "share_of_atoms": 0.278, "formation_energy_eV_per_atom": -0.23}, {"formula": "C", "share_of_atoms": 0.083}], "energy_above_that_mixture_meV_per_atom": 364}, "measured": ["Measured at 173 K: a = 6.374 Å, b = 7.814 Å, c = 8.483 Å, α = 66.72°, β = 69.32° and γ = 76.36° (Journal of Materials Chemistry A, 2015; COD 7235820). The relaxed volume is 3.3% smaller. In the measured cell, the relaxed fractional coordinates put every atom but H within 0.07 Å of its measured place, and every H within 0.20 Å. A measured place of H is often rough, above all where it was found with X-rays, which hardly see H and put it too near the atom that it is bonded to.", "Measured: volume 10.02 Å³/atom (173 K, diffraction)."], "notes_on_the_results": {"notes": ["DFT reaches this structure both by itself and after a learned potential has taken the relaxation's first steps. No distortion of lower symmetry was looked for, except any that an order of spins or orbitals brings, so the crystal may be unstable against one.", "The strongest bonds, judged by their lengths, form separate C₄H₁₀N₁₀ and C₂O₂N₈ groups, and the shortest contact between those is H–O at 1.85 Å. Between atoms other than H it is O–N at 2.84 Å.", "The relaxed crystal is itself among the listed phases, and the Materials Project or the COD lists a sample in its space group.", "No moments survive from a start with parallel spins.", "The band gap is indirect, from the zone-boundary point k = (0.5, 0, 0.5) to the zone-boundary point k = (0.5, 0.5, 0.5). The least direct gap lies at the zone-boundary point k = (0.5, 0.5, 0.5). Here k is in the reciprocal axes of the conventional cell."]}, "run_times": {"relaxation_and_ground_state": ["The learned potential PET-MAD, first guess at the structure, which DFT may not use (36 atoms): 33 s on 4 vCPUs (AMD EPYC).", "r²SCAN+rVV10 single point, 2 runs (36 atoms, 36 k-points, spin-polarised): 12 s each on 16 vCPUs (AMD EPYC).", "r²SCAN+rVV10 relaxation, 5 runs (36 atoms): from 11 s (36 k-points, 2 steps) to 32 s (36 k-points, 16 steps) on 16 vCPUs (AMD EPYC), summing to 1.7 min.", "r²SCAN+rVV10 single point with band energies, 3 runs (36 atoms, 36 k-points): from 8 s (bands at 15 k-points) to 14 s (bands at 146 k-points) on 16 vCPUs (AMD EPYC), summing to 34 s.", "Together these used 45 vCPU-minutes."]}}